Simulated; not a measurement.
{"material": "Pm-3m LaMg(111) on Pm-3m Ni₃Si(111)", "family": "joints between two conductors", "design": {"substrate": "Ni3Si", "film": "LaMg", "fit": 1}, "method": "One abrupt interface between two stoichiometric slabs in vacuum, at 0 K, with the film strained to the substrate. Indices are on the axes of each space group's standard setting. Each crystal was relaxed beforehand in r²SCAN+rVV10 in VASP. The learned potential PET-MAD ranked its faces and endings, and with D3 chose the arrangement, and but for magnetic metals and some other magnets set the film's thinning and inner displacements and each slab's far face, which DFT holds as they are. r²SCAN+rVV10 in our DFT code (PAW, 480 eV, dipole correction) relaxed up to 6 Å on each side of the interface, and the same atoms of each slab alone, for up to three pairs of endings. The values are those of the pair with the highest work of separation less the cost of its two cuts, which is the potential's less what the bare slabs gain in DFT.", "check_against_measurements": {"summary": "The works were compared with published values for 30 pairs. The 6 pairs of solid elements, whose values rest on estimated surface energies, were 0.27 J/m² off (root mean square), but the 24 of a metal on a carbide, nitride or boride, mostly measured as liquid drops and then raised by 28% (the median by which the solid metals' calculated surface energies exceed their liquids' measured surface tensions), were 1.3 J/m² too high on average, and their differences hardly beat predicting none (1.15 against 1.26 J/m²). The work functions of 41 faces, nearly all of elements, were 0.31 eV off, and 0.11 eV too low on average. Works between other compounds, and the distance, are unchecked. About a fifth of the library was added after this comparison: most of its magnets, ordered alloys and semimetals, every crystal of over 24 atoms, and those with Pr, Nd or a noble gas.", "properties": {"work of separation": {"bar": "missed, with an error in a change of 1.18 J/m², against a bar of 0.45 and 1.44 for predicting no change", "least_change_taken_as_resolved": "1.45 J/m²"}, "contact potential": {"bar": "missed, with an error in a change of 0.41 eV, against a bar of 0.30 and 0.82 for predicting no change", "least_change_taken_as_resolved": "0.45 eV"}}}, "warnings": ["Nothing tests how far the two crystals would react in time, or whether this interface could be grown. Other faces, endings or oxygen contents can give very different values."], "substrate": {"formula": "Ni3Si", "space_group": "Pm-3m", "lattice_lengths_A": [3.458, 3.458, 3.458], "face": "(111)", "cells_in_the_ending": 1, "outer_planes_before_relaxing": "Ni₃Si, Ni₃Si at 2.0 Å", "on_the_relaxed_bare_face": "each element's outermost atom lies at a depth of 0.0 Å for Si and 0.0 Å for Ni", "bare_work_function_eV": 5.17}, "film": {"formula": "LaMg", "space_group": "Pm-3m", "lattice_lengths_A": [3.963, 3.963, 3.963], "face": "(111)", "cells_in_the_ending": 1, "outer_planes_before_relaxing": "La, Mg at 1.1 Å, La at 2.3 Å", "on_the_relaxed_bare_face": "each element's outermost atom lies at a depth of 0.0 Å for La and 1.0 Å for Mg", "note": "The lattice lengths are the unstrained crystal's, and the bare levels the strained film's.", "bare_work_function_eV": 2.52}, "fit": "3 cells of LaMg(111) on 4 of Ni₃Si(111), with [11-2] along [10-1], in 82.8 Å² and 132 atoms; the film is strained by +0.7% and +0.7% in the plane and −0.1% along its normal", "values": {"work_of_separation_J_per_m2": 2.77, "shortest_distance_across_A": 2.42, "contact_potential_eV": -2.66}, "standard_errors": {"work_of_separation_J_per_m2": 0.05, "contact_potential_eV": 0.43, "shortest_distance_across_A": 0.02}, "definitions": {"work_of_separation_J_per_m2": "The energy to part the interface into two relaxed slabs, with the film still strained.", "shortest_distance_across_A": "The shortest distance between an atom of the substrate and one of the film.", "contact_potential_eV": "The film's work function less the substrate's, on the bare faces that join.", "standard_errors": "Rough allowances for tied endings, a field in a slab, charge in r²SCAN's bands or a semimetal's gap on the k-mesh. They aren't statistical, and leave out the method's own error."}, "search": ["the learned potential PET-MAD, with D3's dispersion, relaxed 32 placings of 2 pairs of endings, and has a work of separation of 2.86 J/m² for this one", "Ni₃Si ends, before relaxing and in one cell of its face, in Ni₃Si, Ni₃Si at 2.0 Å", "LaMg ends, before relaxing and in one cell of its face, in La, Mg at 1.1 Å, La at 2.3 Å"], "other_endings": ["in the same DFT with LaMg ending in Mg, La at 1.1 Å, Mg at 2.3 Å, which ranks 0.10 J/m² behind: contact potential −1.80 eV and work of separation 2.68 J/m², with a bare work function of 3.37 eV for LaMg and Mg–Ni nearest across (its joined cell's furthest atom, of Mg, moved 1.38 Å; less sure, for a rearranged joined cell)", "another pair of endings ties with the first, in this ranking or in the potential's alone, so its values could have come first"], "bonding": "shortest distance across 2.42 Å (La–Ni, the film's atom first); contacts within 1.17 times their covalent radii and 0.7 Å of both atoms' shortest: La–Ni 18.1 per nm² at 2.42–3.66 Å, Mg–Ni 10.9 per nm² at 2.64–3.01 Å, Mg–Si 3.6 per nm² at 2.72–2.73 Å", "structure": {"cell_A": [[9.78, 0.0, 0.0], [-4.89, 8.47, 0.0], [0.0, 0.0, 38.4]], "symbols": "Ni Ni Ni Si Ni Ni Ni Si Ni Ni Ni Si Ni Ni Ni Si Ni Ni Ni Si Ni Ni Ni Si Ni Ni Ni Si Ni Ni Ni Si Ni Ni Ni Si Ni Ni Ni Si Ni Ni Ni Si Ni Ni Ni Si Ni Ni Ni Si Ni Ni Ni Si Ni Ni Ni Si Ni Ni Ni Si Ni Ni Ni Si Ni Ni Ni Si Ni Ni Ni Si Ni Ni Ni Si Ni Ni Ni Si Ni Ni Ni Si Ni Ni Ni Si Ni Ni Ni Si Mg La Mg La Mg La Mg La Mg La Mg La Mg La Mg La Mg La Mg La Mg La Mg La Mg La Mg La Mg La Mg La Mg La Mg La", "substrate_atoms": 96, "positions_from_the_learned_potential_A": [[-1.2, 3.52, 7.41], [0.0, 1.43, 7.4], [1.22, 3.53, 7.4], [2.44, 1.42, 7.41], [3.66, 0.71, 9.38], [2.44, 2.83, 9.39], [1.22, 0.71, 9.39], [0.0, 2.83, 9.35], [1.22, 2.12, 11.36], [-2.45, 8.47, 11.36], [-1.22, 2.12, 11.36], [0.0, 0.0, 11.37], [-1.22, 3.52, 13.32], [-0.0, 1.41, 13.37], [1.24, 3.51, 13.37], [2.45, 1.41, 13.38], [3.62, 0.64, 15.44], [2.53, 2.82, 15.44], [1.18, 0.78, 15.44], [0.07, 2.88, 15.3], [1.28, 2.22, 17.62], [2.33, 0.0, 17.62], [-1.12, 2.08, 17.07], [4.86, 8.47, 17.29], [-3.65, 7.76, 7.41], [-2.44, 5.67, 7.4], [-1.23, 7.76, 7.4], [-0.0, 5.65, 7.41], [1.22, 4.94, 9.38], [-0.0, 7.06, 9.39], [-1.23, 4.94, 9.39], [-2.44, 7.06, 9.35], [-1.22, 6.36, 11.36], [-0.0, 4.23, 11.36], [-3.67, 6.35, 11.36], [-2.44, 4.24, 11.37], [-3.66, 7.79, 13.37], [-2.44, 5.65, 13.32], [-1.22, 7.76, 13.37], [0.01, 5.65, 13.33], [1.24, 4.93, 15.39], [0.11, 7.03, 15.29], [-1.2, 4.92, 15.27], [-2.53, 7.09, 15.3], [-1.25, 6.46, 17.06], [-0.08, 4.27, 17.37], [6.13, 6.26, 17.37], [-2.44, 4.24, 17.28], [3.69, 3.52, 7.41], [4.89, 1.43, 7.4], [6.11, 3.53, 7.4], [7.33, 1.42, 7.41], [8.55, 0.71, 9.38], [7.33, 2.83, 9.39], [6.11, 0.71, 9.39], [4.89, 2.83, 9.35], [6.11, 2.12, 11.36], [2.44, 8.47, 11.36], [3.67, 2.12, 11.36], [4.89, 0.0, 11.37], [3.66, 3.53, 13.37], [4.86, 1.4, 13.37], [6.1, 3.53, 13.33], [7.33, 1.41, 13.33], [8.48, 0.62, 15.29], [7.31, 2.82, 15.28], [6.1, 0.7, 15.39], [4.9, 2.74, 15.3], [6.18, 2.17, 17.37], [7.32, 0.02, 17.57], [3.72, 2.01, 17.62], [0.02, 8.44, 17.29], [1.24, 7.76, 7.41], [2.45, 5.67, 7.4], [3.66, 7.76, 7.4], [4.89, 5.65, 7.41], [6.11, 4.94, 9.38], [4.89, 7.06, 9.39], [3.66, 4.94, 9.39], [2.45, 7.06, 9.35], [3.67, 6.36, 11.36], [4.89, 4.23, 11.36], [1.22, 6.35, 11.36], [2.45, 4.24, 11.37], [1.25, 7.8, 13.34], [2.4, 5.65, 13.34], [3.68, 7.73, 13.34], [4.89, 5.65, 13.33], [6.12, 4.97, 15.28], [4.89, 7.08, 15.39], [3.63, 5.05, 15.28], [2.45, 7.06, 15.49], [3.69, 6.36, 17.57], [4.81, 4.16, 17.06], [1.22, 6.33, 17.57], [2.46, 4.26, 17.29], [2.46, 7.06, 31.0], [5.72, 1.41, 30.08], [-0.8, 1.41, 29.2], [2.45, 7.06, 27.86], [5.71, 1.42, 26.72], [-0.81, 1.42, 25.63], [2.45, 7.07, 24.49], [5.75, 1.49, 23.16], [-0.68, 1.24, 22.41], [2.45, 7.07, 20.65], [5.51, 1.05, 19.66], [8.52, 2.16, 19.5], [2.46, 1.41, 31.0], [0.83, 4.23, 30.08], [4.09, 4.24, 29.2], [2.45, 1.42, 27.86], [0.82, 4.24, 26.72], [4.08, 4.25, 25.63], [2.45, 1.42, 24.49], [0.74, 4.26, 23.15], [3.84, 4.22, 22.4], [2.44, 1.42, 20.5], [1.23, 4.26, 19.66], [4.94, 4.24, 19.5], [-2.43, 4.23, 31.0], [-4.06, 7.06, 30.08], [-0.8, 7.06, 29.2], [-2.44, 4.24, 27.86], [-4.07, 7.07, 26.72], [-0.81, 7.07, 25.63], [-2.44, 4.25, 24.49], [5.73, 7.0, 23.16], [-0.73, 7.28, 22.4], [7.32, 4.25, 21.48], [5.49, 7.4, 19.67], [-1.24, 6.31, 19.5]], "relaxed_positions_A": [[-1.2, 3.52, 7.41], [0.0, 1.43, 7.4], [1.22, 3.53, 7.4], [2.44, 1.42, 7.41], [3.66, 0.71, 9.38], [2.44, 2.83, 9.39], [1.22, 0.71, 9.39], [0.0, 2.83, 9.35], [1.22, 2.12, 11.36], [-2.45, 8.47, 11.36], [-1.22, 2.12, 11.36], [0.0, 0.0, 11.37], [-1.22, 3.53, 13.34], [-0.01, 1.41, 13.38], [1.25, 3.51, 13.39], [2.44, 1.42, 13.36], [3.6, 0.62, 15.47], [2.56, 2.82, 15.48], [1.18, 0.81, 15.46], [0.07, 2.89, 15.31], [1.3, 2.25, 17.7], [2.28, 0.01, 17.69], [-1.1, 2.08, 17.08], [4.87, 8.45, 17.27], [-3.65, 7.76, 7.41], [-2.44, 5.67, 7.4], [-1.23, 7.76, 7.4], [-0.0, 5.65, 7.41], [1.22, 4.94, 9.38], [-0.0, 7.06, 9.39], [-1.23, 4.94, 9.39], [-2.44, 7.06, 9.35], [-1.22, 6.36, 11.36], [-0.0, 4.23, 11.36], [-3.67, 6.35, 11.36], [-2.44, 4.24, 11.37], [-3.66, 7.8, 13.39], [-2.46, 5.66, 13.34], [-1.22, 7.76, 13.38], [-0.01, 5.65, 13.31], [1.22, 4.92, 15.42], [0.12, 7.02, 15.29], [-1.21, 4.93, 15.3], [-2.54, 7.09, 15.3], [-1.25, 6.5, 17.08], [-0.12, 4.29, 17.44], [6.12, 6.22, 17.43], [-2.45, 4.24, 17.31], [3.69, 3.52, 7.41], [4.89, 1.43, 7.4], [6.11, 3.53, 7.4], [7.33, 1.42, 7.41], [8.55, 0.71, 9.38], [7.33, 2.83, 9.39], [6.11, 0.71, 9.39], [4.89, 2.83, 9.35], [6.11, 2.12, 11.36], [2.44, 8.47, 11.36], [3.67, 2.12, 11.36], [4.89, 0.0, 11.37], [3.67, 3.54, 13.38], [4.86, 1.4, 13.39], [6.1, 3.53, 13.34], [7.33, 1.42, 13.31], [8.47, 0.62, 15.29], [7.32, 2.82, 15.3], [6.09, 0.71, 15.42], [4.91, 2.73, 15.3], [6.21, 2.2, 17.43], [7.32, 0.02, 17.57], [3.73, 1.97, 17.71], [0.03, 8.48, 17.28], [1.24, 7.76, 7.41], [2.45, 5.67, 7.4], [3.66, 7.76, 7.4], [4.89, 5.65, 7.41], [6.11, 4.94, 9.38], [4.89, 7.06, 9.39], [3.66, 4.94, 9.39], [2.45, 7.06, 9.35], [3.67, 6.36, 11.36], [4.89, 4.23, 11.36], [1.22, 6.35, 11.36], [2.45, 4.24, 11.37], [1.25, 7.81, 13.35], [2.39, 5.66, 13.35], [3.68, 7.72, 13.35], [4.89, 5.65, 13.32], [6.11, 4.96, 15.3], [4.91, 7.07, 15.41], [3.63, 5.07, 15.3], [2.44, 7.06, 15.45], [3.68, 6.36, 17.57], [4.77, 4.14, 17.08], [1.21, 6.34, 17.58], [2.42, 4.27, 17.28], [2.45, 7.03, 31.16], [5.71, 1.38, 30.24], [-0.81, 1.39, 29.37], [2.44, 7.04, 28.02], [5.7, 1.39, 26.89], [-0.82, 1.4, 25.8], [2.44, 7.04, 24.65], [5.72, 1.41, 23.32], [-0.73, 1.32, 22.56], [2.44, 7.06, 20.94], [5.5, 1.07, 19.71], [8.58, 2.03, 19.5], [2.45, 1.38, 31.16], [0.82, 4.21, 30.24], [4.08, 4.21, 29.37], [2.44, 1.39, 28.02], [0.81, 4.22, 26.89], [4.07, 4.22, 25.8], [2.44, 1.4, 24.65], [0.82, 4.24, 23.32], [3.96, 4.2, 22.57], [2.45, 1.42, 20.77], [1.2, 4.23, 19.72], [4.79, 4.27, 19.5], [-2.44, 4.21, 31.16], [-4.07, 7.03, 30.24], [-0.81, 7.03, 29.37], [-2.45, 4.21, 28.02], [-4.08, 7.04, 26.89], [-0.82, 7.04, 25.8], [-2.45, 4.22, 24.65], [5.7, 7.05, 23.33], [-0.78, 7.17, 22.57], [7.36, 4.23, 21.41], [5.5, 7.43, 19.71], [-1.17, 6.44, 19.5]], "largest_force_eV_per_A": 0.02}, "run_times": ["structure search with the learned potential PET-MAD and D3 (132 atoms): 252 s on 16 vCPUs (AMD EPYC).", "r²SCAN+rVV10 relaxation of a slab in our DFT code, 5 runs (36 to 132 atoms): 49 to 628 s each on 16 vCPUs (AMD EPYC, Intel Xeon).", "r²SCAN+rVV10 single point of a slab in our DFT code, 5 runs (36 to 132 atoms): 30 to 451 s each on 16 vCPUs (AMD EPYC)."]}